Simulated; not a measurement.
{"property": "core-level binding energies and their shifts (XPS)", "surface": "bare C54-TiSi₂(001)", "species": "TaF5 (tantalum pentafluoride), after a reaction on the surface. It is split into F4Ta (bonded to the surface's Si and Ti) and F (bonded to the surface's Ti). Within the adsorbate 1 Ta–F bond opened.", "structure_from": "r²SCAN+rVV10 in our DFT code relaxed it, after a search with a learned potential. That search was for the whole adsorbate and met this product on the way, so other products may lie lower, and the barrier to it wasn't calculated. In that functional it lies at -3.71 eV from the clean slab and the free adsorbate.", "series": ["Core levels of the products of the adsorption of compounds of Ta on bare C54-TiSi₂(001), changing the ligands", "Core levels of the products of the adsorption of TaF5 on bare silicides and aluminides, changing the compound"], "slab": "The slab was cut from the bulk crystal, with 4 atomic layers. The lowest 2 are held at the bulk's places. Here its cell has 32 Ti, 64 Si, Ta and 5 F in all, on 1.57 nm², which makes 0.64 of the added species per nm². This four-layer slab takes a slight (2×1) distortion, which is calculated and not a measured one. The clean face is metastable, as a rearranged form of a slab of 96 atoms lies about 1.1 eV lower in r²SCAN+rVV10.", "definition": "A binding energy is the energy that takes one electron out of that atom's core shell, with the other electrons relaxed and the nuclei held, as in the main line of an X-ray photoelectron spectrum (XPS). It counts from the Fermi level. For a shift from a gas, the clean face's work function is added. A shift is this line less the other, so that a positive one is a higher binding energy. Its initial-state part is the change in the depth of the shell's Kohn–Sham level without a hole, and its final-state part is the rest, which is negative where the hole is better screened. Satellites, multiplets and vibrations are left out.", "method": "Plane-wave PAW DFT in VASP 6.6.1, in r²SCAN, RPBE and PBEsol, all on that one structure, with a cutoff of 450 eV, real-space projectors, Gaussian smearing of 0.15 eV, a Γ-centred 3×3 mesh, and the Coulomb kernel cut off across the vacuum. The PAW files are Ti_sv, Si_GW, Ta_pv and F. Each energy is the difference of two self-consistent total energies, with and without the hole (ΔSCF). The hole is spherical and has no spin, and the rest of the core is frozen. The runs have no spin. The electron goes to the Fermi level. Our own classical correction, for a charge and its mirror image with the calculated dipole, takes out the repulsion of the hole's periodic images. Charges are Bader's, from critic2, and count the hole's own. They're only a rough guide to a shift, since a hole makes its atom's basin swell, and the border between two atoms of one element moves easily. So a species' gain of Bader electrons overstates what the hole draws from the slab, most of all where its atom is bonded to the surface. A bond here is a distance within about 0.4 Å of the sum of two covalent radii.", "scale": "The calculation gives only differences, so each functional is made to match one measured line of each element, which no shift depends on: Ta 4f7/2 at 21.6 eV from the Fermi level in tantalum (as given by the X-Ray Data Booklet); F 1s at 694.31 eV in HF gas (as given by Beach, 1985); Ti 2p3/2 at 453.8 eV from the Fermi level in titanium (as given by the X-Ray Data Booklet); Si 2p3/2 at 107.1 eV in SiH4 gas (our estimate from the 107.3 eV that Ozaki et al., 2016 give for Si 2p, which we take for the doublet's centre).", "known_errors": "Our lab check was on faces of metals, clean and with atoms or small molecules. r²SCAN missed 19 measured shifts of the substrate's own top atoms by 0.07 eV on average, or 20% of their mean size (RPBE by 0.06 eV and PBEsol by 0.06 eV), and by 0.1 at most, and had the right sign in 15 of the 15 of 0.2 eV or more. It missed 34 binding energies by 0.20 eV on average, or 0.05% (RPBE by 0.26 eV and PBEsol by 0.27 eV), and by 0.7 at most. In a change of those from one species or surface to another it missed by 0.29 eV, or 23% of the changes' mean size. That met our own marks. It had no case like this one, with such a species on this sort of substrate, so these values' errors may be larger. A transition metal's own line in a compound is less sure: r²SCAN missed 6 measured shifts of Ti, Cr, Fe and Co between gases by 0.45 eV on average, or 18% (HSE06 by 0.30 eV). The scale of Ta and Ti is set in a metallic crystal, and carries over to other materials less well. On such scales r²SCAN's binding energies of gases were off from measurements by -0.1 to +0.1 eV for Sn, -1.2 to -0.3 eV for Ti, -1.1 to -0.3 eV for Cr, +0.3 to +0.4 eV for Fe and +0.2 to +0.9 eV for Co (at most 0.3%), and no other element was tested. A distance between such a line and another element's has that error too, and shifts between like compounds should be surer. On the molecules by which we chose the PAW files, r²SCAN's shifts differed on average from those of all-electron PySCF, whose whole core relaxes, by 0.19 eV for Ta (6%; 3 molecules; 0.07 eV in the final-state part alone), 0.03 eV for F (3%; 8 molecules; 0.01 eV in the final-state part alone), 0.09 eV for Ti (3%; 3 molecules; 0.10 eV in the final-state part alone) and 0.18 eV for Si (7%; 6 molecules; 0.11 eV in the final-state part alone). In tests on Al, Cu or Ru, a line moved by 0.02 eV on average and 0.07 at most with the holes twice as far apart, at the same coverage (6 holes, in PBEsol); by 0.01 eV on average and 0.02 at most with a finer k-mesh (6 holes, in PBEsol); by 0.04 eV on average and 0.14 at most with a cutoff of 600 eV and exact projectors (6 holes, in r²SCAN). At the top of a tall species the holes' distance moved one by 0.11 eV. No thicker slab of a metal was tested. No shift of a surface species from a free molecule was checked against measurements, and such a one also has the error of the face's vacuum level. The lines are for this coverage, and include the field of the species in the other cells. In three PBEsol tests outside metals, a quarter of the coverage moved a line by 0.14 to 0.37 eV, or 14 to 27% of the species' change to the vacuum level. A line also depends on its structure: bonds 0.02 Å shorter moved one molecule's Hf 4f by 0.22 eV.", "substrate": {"about": "Its own lines are of a hole in a supercell of 108 atoms of the bulk crystal, at the slab's calculated lattice. The scales' crystals have lattices of their own, so even a pure metal's line can differ a little from the one that sets its scale.", "binding_energy_eV": {"Ti 2p3/2": {"r²SCAN": 453.35, "RPBE": 453.39, "PBEsol": 453.36}, "Si 2p3/2": {"r²SCAN": 98.97, "RPBE": 99.08, "PBEsol": 99.16}}, "clean_face's_work_function_eV": {"r²SCAN": 3.76, "RPBE": 3.66, "PBEsol": 3.84}, "work_function_with_the_species_in_r²SCAN_eV": 4.55}, "lines": [{"line": "Ta 4f7/2", "atom": "Ta1", "which_is": "Ta in F4Ta, bonded to 4 F, and to 2 Si of the surface", "atoms_like_it_with_itself": 1, "bond_lengths_ang": {"F": [1.88, 1.9, 2.05, 2.06], "surface Si": [2.56, 2.57]}, "height_over_the_clean_face's_outermost_heavy_atom_ang": 2.0, "binding_energy_eV": {"r²SCAN": 24.54, "RPBE": 24.35, "PBEsol": 24.29}, "shifts": [{"from": "free TaF5's Ta bonded to 5 F", "eV": {"r²SCAN": -7.68, "RPBE": -7.32, "PBEsol": -7.2}, "initial-state_part_in_r²SCAN_eV": -3.31, "final-state_part_in_r²SCAN_eV": -4.37}], "in_r²SCAN": {"bader_charge_without_and_with_the_hole_e": [2.14, 1.65], "species'_gain_of_bader_electrons_with_the_hole": 1.32, "correction_for_the_hole's_images_already_included_eV": 0.0}}, {"line": "F 1s", "atom": "F2", "which_is": "F, bonded to Ti of the surface", "atoms_like_it_with_itself": 1, "bond_lengths_ang": {"surface Ti": [1.79]}, "height_over_the_clean_face's_outermost_heavy_atom_ang": 1.9, "binding_energy_eV": {"r²SCAN": 683.65, "RPBE": 683.62, "PBEsol": 683.73}, "shifts": [{"from": "free TaF5's F bonded to Ta (the mean of 5 such atoms, at 693.10 eV in r²SCAN, which lie from 692.56 to 693.46)", "eV": {"r²SCAN": -5.69, "RPBE": -5.6, "PBEsol": -5.51}, "initial-state_part_in_r²SCAN_eV": -2.51, "final-state_part_in_r²SCAN_eV": -3.18}], "in_r²SCAN": {"bader_charge_without_and_with_the_hole_e": [-0.66, 0.0], "species'_gain_of_bader_electrons_with_the_hole": 0.4, "correction_for_the_hole's_images_already_included_eV": -0.01}}, {"line": "F 1s", "atom": "F3", "which_is": "F in F4Ta, bonded to Ta, and to Ti of the surface", "atoms_like_it_with_itself": 2, "bond_lengths_ang": {"Ta": [2.05], "surface Ti": [2.04]}, "height_over_the_clean_face's_outermost_heavy_atom_ang": 2.1, "binding_energy_eV": {"r²SCAN": 685.23, "RPBE": 685.14, "PBEsol": 685.25}, "shifts": [{"from": "free TaF5's F bonded to Ta (the mean of 5 such atoms, at 693.10 eV in r²SCAN, which lie from 692.56 to 693.46)", "eV": {"r²SCAN": -4.11, "RPBE": -4.08, "PBEsol": -3.98}, "initial-state_part_in_r²SCAN_eV": -1.27, "final-state_part_in_r²SCAN_eV": -2.84}], "in_r²SCAN": {"bader_charge_without_and_with_the_hole_e": [-0.73, -0.03], "species'_gain_of_bader_electrons_with_the_hole": 0.6, "correction_for_the_hole's_images_already_included_eV": -0.01}}, {"line": "F 1s", "atom": "F4", "which_is": "F in F4Ta, bonded to Ta", "atoms_like_it_with_itself": 2, "bond_lengths_ang": {"Ta": [1.88]}, "height_over_the_clean_face's_outermost_heavy_atom_ang": 3.0, "binding_energy_eV": {"r²SCAN": 684.57, "RPBE": 684.56, "PBEsol": 684.64}, "shifts": [{"from": "free TaF5's F bonded to Ta (the mean of 5 such atoms, at 693.10 eV in r²SCAN, which lie from 692.56 to 693.46)", "eV": {"r²SCAN": -4.77, "RPBE": -4.66, "PBEsol": -4.6}, "initial-state_part_in_r²SCAN_eV": -2.03, "final-state_part_in_r²SCAN_eV": -2.74}], "in_r²SCAN": {"bader_charge_without_and_with_the_hole_e": [-0.65, 0.02], "species'_gain_of_bader_electrons_with_the_hole": 0.75, "range_of_the_like_atoms'_initial-state_shifts_from_this_one_eV": [0.0, 0.08], "correction_for_the_hole's_images_already_included_eV": -0.04}}, {"line": "Ti 2p3/2", "atom": "Ti5", "which_is": "surface Ti bonded to 8 Si, and to F of the species", "atoms_like_it_with_itself": 3, "bond_lengths_ang": {"Si": "2.60 to 2.95", "species F": [2.04]}, "height_over_the_clean_face's_outermost_heavy_atom_ang": 0.1, "binding_energy_eV": {"r²SCAN": 454.17, "RPBE": 454.14, "PBEsol": 454.12}, "shifts": [{"from": "the substrate's own line", "eV": {"r²SCAN": 0.82, "RPBE": 0.75, "PBEsol": 0.76}, "initial-state_part_in_r²SCAN_eV": 1.14, "final-state_part_in_r²SCAN_eV": -0.32}], "in_r²SCAN": {"bader_charge_without_and_with_the_hole_e": [1.39, 0.99], "range_of_the_like_atoms'_initial-state_shifts_from_this_one_eV": [0.0, 0.13], "correction_for_the_hole's_images_already_included_eV": 0.0}}, {"line": "Si 2p3/2", "atom": "Si6", "which_is": "surface Si bonded to Si and 4 Ti, and to Ta of the species", "atoms_like_it_with_itself": 2, "bond_lengths_ang": {"Si": [2.46], "Ti": [2.49, 2.67, 2.71, 2.78], "species Ta": [2.57]}, "height_over_the_clean_face's_outermost_heavy_atom_ang": -0.1, "binding_energy_eV": {"r²SCAN": 98.91, "RPBE": 99.01, "PBEsol": 99.11}, "shifts": [{"from": "the substrate's own line", "eV": {"r²SCAN": -0.06, "RPBE": -0.07, "PBEsol": -0.05}, "initial-state_part_in_r²SCAN_eV": -0.04, "final-state_part_in_r²SCAN_eV": -0.02}], "in_r²SCAN": {"bader_charge_without_and_with_the_hole_e": [-0.65, -1.17], "correction_for_the_hole's_images_already_included_eV": 0.0}}], "agreement_of_the_functionals": {"shifts_whose_sign_they_agree_on": 5, "shifts_whose_sign_they_disagree_on": 0, "other_shifts_within_0.1_eV_of_zero_in_one_or_more": 1, "their_mean_span": "0.17 eV, or 5% of the shifts' mean size"}, "clean_face's_top_atoms'_binding_energies_in_r²SCAN_eV": ["Si bonded to 2 Si and 4 Ti, 0.1 Å deep: 99.04", "Ti bonded to 8 Si, 0.1 Å deep: 453.74", "Ti bonded to 10 Si, 2.2 Å deep: 453.35", "Ti bonded to 10 Si, 2.1 Å deep: 453.68", "Si bonded to 2 Si and 5 Ti, 2.2 Å deep: 99.11"], "structure": {"about": "In Å, with z along the outward normal. The atoms with lines are numbered, and the rest of the species and the slab's nearest atoms follow.", "cell_ang": [[12.547, 0.0, 0.0], [-1.763, 12.492, 0.0], [0.0, 0.0, 20.0]], "atoms": ["Ta1 0.00 0.00 0.00", "F2 -4.38 0.80 -0.11", "F3 -0.44 -2.00 0.12", "F4 -1.59 0.36 0.94", "Ti5 -0.48 -2.23 -1.91", "Si6 1.37 -0.26 -2.16", "F 0.46 2.00 0.10", "F 1.68 -0.36 0.81", "Ti -4.13 0.79 -1.89", "Ti 0.43 2.22 -1.92", "Si 0.88 1.04 -4.19", "Ti 1.79 -1.58 -4.23", "Si -1.41 0.25 -2.12", "Si -0.94 -1.05 -4.17", "Si 3.23 1.62 -2.12", "Si 0.35 -4.77 -2.09", "Si -0.03 -3.61 -4.19", "Ti 4.10 -0.81 -2.13", "Si 2.35 -2.92 -2.12", "Si -3.28 -1.68 -2.14", "Si -2.22 -4.60 -2.12", "Si 3.56 0.51 -4.24", "Si -6.81 1.54 -2.15", "Ti -2.74 -3.13 -4.18", "Si -4.98 3.52 -2.03", "Si 6.73 -1.57 -2.14", "Si -2.39 2.93 -2.13"]}, "run_times": ["the ground state of a slab in VASP, in PBEsol and then RPBE and then r²SCAN (102 atoms): 1,927 s on 16 vCPUs (AMD EPYC).", "a core hole of a slab in VASP, in PBEsol and then RPBE and then r²SCAN, 6 runs (102 atoms): 2,017 to 4,284 s each on 16 vCPUs (AMD EPYC, Intel Xeon)."]}